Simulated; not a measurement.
{"formula": "GaPSe2S2", "space_group": "P222", "property": "piezoelectric response", "method": {"name": "r²SCAN+rVV10, from the Berry phases and stresses of strained cells, the Born charges and the vibrations at Γ, at 0 K, with the response to a field in r²SCAN", "program": "dft", "known_error": "In our tests of r²SCAN on three crystals like wurtzite, d₃₃ was 2 to 20% from the measured one, and a soft crystal's coefficients, or those whose electrons' and atoms' parts largely cancel, can be much further off."}, "notes": ["The coefficients are the independent ones of one domain, in Voigt's notation, with x along a and y in the plane of a and b. e is for a held strain, and d for a free crystal. Both change sign in the inverted crystal.", "The remaining notes are on the crystal's structure and ground state.", "The gap in r²SCAN+rVV10 is typically 20 to 30% too narrow, by our tests."], "structure": {"cell": {"a": 5.777, "b": 6.03, "c": 9.221}, "sites": [["Ga", "1a", 0, 0, 0], ["Ga", "1f", 0.5, 0, 0.5], ["P", "1b", 0.5, 0, 0], ["P", "1h", 0.5, 0.5, 0.5], ["Se", "4u", 0.2748, 0.2729, 0.3729], ["S", "4u", 0.2764, 0.1969, 0.8806]], "relaxed_in": "r²SCAN+rVV10", "starting_structure": "a calculated one, made by putting other elements into a structure from the Materials Project or the Crystallography Open Database and relaxing it with the learned potential PET-OMat"}, "values": {"largest_longitudinal_e_C_per_m2": null, "largest_longitudinal_d_pC_per_N": null, "largest_shear_d_pC_per_N": null, "size_of_hydrostatic_d_pC_per_N": null, "largest_longitudinal_g_mV_m_per_N": null, "largest_thickness_coupling_k2_percent": null, "largest_shear_thickness_coupling_k2_percent": null, "largest_clamped_film_e31f_C_per_m2": null, "largest_harvesting_figure_GPa": null, "e_C_per_m2": null, "d_pC_per_N": null}, "ground_state": {"method": "r²SCAN+rVV10", "program": "dft", "energy_above_hull_meV_per_atom": 54, "magnetic_order": "none"}, "notes_on_the_results": {"notes": ["No reliable coefficients were found. With the atoms free, the lowest eigenvalue of the elastic constants, which counts a shear's constant twice, is −0.1 GPa, which is within its error of zero, so the calculation can't tell whether the crystal is mechanically stable. The lowest eigenvalue belongs to the strain ε₆, with x along a and y in the plane of a and b. What the strained cells gave in r²SCAN+rVV10 follows. Those numbers are for a cell that is held in this shape, and don't count as results. Elastic constants, with the atoms free and no field: C₁₁ = 73.0, C₁₂ = −0.2, C₁₃ = 9.9, C₂₂ = 56.1, C₂₃ = 6.1, C₃₃ = 12.0, C₄₄ = 3.0, C₅₅ = 8.9 and C₆₆ = −0.1 GPa. Piezoelectric stress coefficients, with x along a and y in the plane of a and b: e₁₄ = 0.00, e₂₅ = −0.06 and e₃₆ = 0.02 C/m²."]}, "run_times": {"this_property": ["r²SCAN+rVV10 finite-difference Γ-point phonons with their ground state (12 atoms, 75 k-points): 6.1 min on 4 vCPUs (Intel Xeon 6975P-C).", "r²SCAN DFPT permittivity and Born charges with their ground state (12 atoms, 75 k-points, further k-points of its own for the field's response): 62 s on 4 vCPUs (Intel Xeon 6975P-C).", "r²SCAN+rVV10 single point with Berry-phase polarisation, 7 runs (12 atoms, 60 k-points): 13 to 30 s each on 4 vCPUs, summing to 2.0 min.", "Together these used 37 vCPU-minutes."]}}